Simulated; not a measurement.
{"material": "amorphous SiO₂/largely crystalline HfO₂ with an oxide layer of 50% La and 50% Th", "family": "dipole layers between amorphous silica and largely crystalline hafnia", "design": {"dopant": "Th", "codopant": "La", "share": 50}, "added_cations_1e14_per_cm2": {"La": 3.63, "Th": 3.63}, "method": "Learned potentials made this structure. NEP89 quenched the two films, and PET-MAD relaxed them, and then, with every mass set to 25 u, melted the middle of the stack at 5000 K, held it at 3200 K for 4.5 ps, cooled it to 1400 K in 9 ps and then to 100 K, and relaxed it. r²SCAN at 500 eV (PAW, Γ point, dipole correction) then relaxed it for up to 12 steps, towards 0.12 eV/Å. Atoms tagged 0 stayed where the potentials put them, and those tagged 2 moved as one body. The undoped stacks' and crystalline oxides' values were calculated beforehand in the DFT code, with the same PAW files. A threshold shift is the vacuum step of a blank, which is the same stack with a layer of HfO₂, less this stack's.", "check_against_measurements": "This method missed its check: for six elements, differences between mean shifts were 0.32 V off, where 0.25 was allowed and predicting no change gives 0.44. That supports a large change's direction, and not its size. The other quantities are unchecked. No measured shift was compared for Th.", "limits": "There is no silicon channel, gate metal or fixed charge, and the layer was put at the interface by hand. The potentials have no explicit long-range electrostatics. PET-MAD's energies favour large dipoles more than r²SCAN's do, so it probably exaggerates differences between layers. The slab's free faces can set its gap. The melt's height is fixed by an assumed volume for each oxide, which the added thickness mostly repeats.", "note": "This is one small glass. Its step scatters from glass to glass by 0.6 to 1.2 V, depending on the layer, so only the mean of many is a prediction. A state's shares are as the DFT code divides it among the atoms, and another division would give other shares.", "zero_of_the_shifts": "The blank only adds HfO₂ to HfO₂, which should shift nothing, yet its vacuum step lies 0.26 ± 0.05 V from that of the stack with no layer, for an unknown cause. So the zero of these shifts is unsure by about that much, and those from the blank were mostly more negative than the measured ones.", "threshold_shift_of_all_cells_V": {"mean": -0.472, "standard_error": 0.069, "cells": 128, "mean_from_the_stack_with_no_layer": -0.207}, "r2SCAN": {"vacuum_step_hafnia_less_silica_eV": -0.645, "slab_gap_eV": 4.139, "highest_filled_state_shares": {"O": 0.92, "Si": 0.01, "Hf": 0.02, "La": 0.02, "Th": 0.03}, "lowest_empty_state_shares": {"O": 0.25, "Si": 0.03, "Hf": 0.02, "La": 0.67, "Th": 0.03}, "threshold_shift_V": -0.904, "largest_force_left_eV_per_angstrom": 0.075, "dopants": {"La": {"effective_coordination_number": 4.72, "oxygen_bond_angstrom": 2.386, "share_of_its_oxygens_on_Si": 0.71, "share_of_its_oxygens_on_Hf": 0.35}, "Th": {"effective_coordination_number": 5.66, "oxygen_bond_angstrom": 2.345, "share_of_its_oxygens_on_Si": 0.33, "share_of_its_oxygens_on_Hf": 0.67}}, "Si_O_Si_bridges": 39, "oxygens_on_one_Si": 18, "O_O_bonds": 0}, "structure_from_the_learned_potentials": {"cell_angstrom": [10.5, 10.5, 30.0], "elements": "O O Si O O O O O O O Si O O O Si Si O O Si Si O O Si Si O O Si O Si Si O Si Si Si Si Si O Si Si O Si O Si O O O O O Si O O O O O O Si O O O O O O O Si O O Si O O O O O Hf O O Hf O O O O O Hf Hf Hf O Hf O O O O Hf O O O Hf O O Hf Hf O O O O O O O Hf O O O Hf Hf Hf O O O O O O O O Hf O O O Hf Hf Hf O Hf O Hf O O Hf O O O O Hf Hf Hf O O O O O La O Th O O O O O O La O O Th Th La O Th O La", "tags": "0101110100101101000010010111110001110000000001010000111101111101111110002112122122111122222122111122112112122111211221212211211212222112112212211111111111111111111111", "positions_angstrom": [[8.918, 8.432, 8.524], [6.148, 5.676, 15.948], [9.775, 1.052, 7.29], [7.522, 2.164, 10.726], [9.387, 7.938, 11.112], [4.428, 8.546, 11.99], [4.837, 8.443, 8.122], [5.159, 8.734, 16.152], [6.283, 1.078, 8.738], [0.777, 1.049, 6.703], [3.78, 7.443, 13.062], [5.702, 6.305, 5.693], [0.418, 9.677, 9.977], [5.131, 6.715, 10.13], [7.134, 6.383, 6.566], [8.274, 10.306, 14.779], [3.78, 4.45, 5.438], [2.109, 9.531, 5.578], [1.842, 8.138, 6.419], [5.511, 2.351, 8.092], [3.577, 1.22, 14.878], [2.535, 3.349, 7.392], [4.111, 5.93, 6.089], [8.291, 3.634, 10.644], [6.579, 3.515, 7.869], [6.61, 10.321, 18.925], [0.709, 0.799, 9.896], [3.12, 6.15, 12.239], [3.646, 2.168, 16.236], [9.364, 9.086, 9.937], [4.159, 5.885, 7.713], [8.142, 3.76, 7.591], [2.794, 3.078, 8.961], [0.501, 2.783, 12.193], [2.121, 5.268, 11.253], [0.312, 7.48, 11.93], [8.94, 2.442, 6.991], [2.239, 0.499, 6.276], [9.228, 8.556, 6.933], [8.087, 7.658, 6.164], [5.133, 6.892, 8.556], [8.111, 5.044, 6.566], [3.501, 2.99, 6.128], [4.367, 2.756, 9.161], [4.866, 2.257, 6.618], [1.588, 3.976, 12.121], [2.849, 6.98, 5.77], [7.461, 4.752, 11.39], [3.508, 9.333, 8.451], [3.264, 0.193, 7.557], [6.653, 6.576, 8.108], [2.259, 8.384, 7.988], [8.085, 10.078, 10.299], [1.007, 6.402, 10.882], [0.66, 1.306, 11.44], [5.908, 4.109, 15.579], [0.204, 7.961, 6.476], [2.533, 4.431, 9.88], [5.746, 0.227, 11.207], [2.952, 8.275, 14.198], [4.396, 3.605, 15.888], [0.443, 2.235, 13.694], [8.663, 4.085, 9.102], [6.954, 0.748, 10.188], [3.471, 9.868, 9.957], [5.2, 6.889, 13.635], [4.231, 10.01, 11.36], [1.89, 1.774, 9.363], [9.618, 3.398, 11.599], [9.102, 10.183, 6.681], [2.8, 1.732, 5.345], [9.939, 0.973, 8.91], [10.056, 7.703, 24.228], [8.423, 0.019, 16.414], [4.428, 2.418, 20.422], [6.556, 2.455, 24.231], [9.409, 4.041, 18.465], [1.309, 3.748, 24.602], [3.056, 0.98, 22.841], [4.62, 4.961, 21.029], [10.054, 8.954, 22.645], [3.056, 2.453, 24.228], [5.002, 0.958, 19.111], [0.102, 7.771, 20.46], [10.041, 6.144, 19.573], [6.442, 7.558, 15.206], [8.306, 1.309, 24.655], [3.056, 6.23, 22.843], [6.557, 6.23, 22.842], [8.304, 8.998, 24.603], [8.306, 5.117, 23.13], [8.462, 10.114, 21.008], [10.057, 6.232, 22.839], [1.305, 1.307, 24.653], [10.208, 0.618, 20.206], [1.245, 4.865, 21.111], [8.977, 2.193, 20.251], [9.97, 3.986, 20.451], [3.056, 7.704, 24.23], [4.806, 1.307, 24.654], [2.213, 2.497, 16.814], [4.823, 7.822, 20.129], [10.055, 0.981, 22.842], [6.235, 3.517, 14.069], [8.053, 1.254, 14.076], [4.807, 6.557, 24.655], [4.213, 6.092, 19.217], [6.555, 8.953, 22.646], [10.055, 3.704, 22.648], [6.061, 5.274, 18.935], [6.725, 9.065, 20.44], [6.267, 3.86, 20.48], [6.557, 7.702, 24.23], [2.868, 4.566, 18.945], [0.013, 6.64, 13.261], [4.802, 3.748, 24.603], [8.302, 3.75, 24.605], [7.906, 6.965, 13.88], [6.556, 0.98, 22.843], [0.489, 7.848, 16.448], [8.308, 6.557, 24.655], [4.806, 10.367, 23.13], [9.796, 2.699, 16.217], [1.329, 10.087, 21.014], [3.056, 3.704, 22.645], [2.714, 3.472, 20.571], [9.643, 7.154, 14.992], [1.305, 10.368, 23.127], [2.022, 7.49, 20.182], [4.806, 5.118, 23.13], [4.805, 8.998, 24.603], [8.304, 10.369, 23.13], [6.556, 3.702, 22.647], [3.4, 10.022, 18.749], [10.229, 9.648, 16.982], [1.304, 8.998, 24.601], [7.128, 3.386, 16.396], [8.11, 4.753, 20.95], [3.056, 8.952, 22.645], [10.056, 2.454, 24.231], [3.198, 9.084, 20.499], [1.305, 5.118, 23.13], [1.305, 6.557, 24.655], [9.658, 5.383, 15.85], [7.764, 7.59, 19.699], [1.042, 2.39, 20.264], [6.497, 2.501, 19.093], [0.897, 4.199, 17.112], [10.266, 9.001, 19.011], [8.313, 2.02, 17.789], [1.086, 8.839, 12.351], [3.475, 6.852, 17.571], [8.138, 7.655, 16.475], [9.687, 9.471, 14.565], [10.249, 0.814, 18.244], [4.884, 10.258, 20.999], [5.637, 1.238, 13.733], [6.919, 9.536, 14.317], [4.678, 1.383, 17.202], [3.129, 8.746, 16.661], [8.138, 6.088, 18.166], [8.798, 3.532, 14.46], [3.494, 0.467, 12.402], [1.553, 0.012, 13.765], [1.369, 10.292, 16.0], [6.792, 6.834, 11.72]]}, "structure_after_r2SCAN": {"cell_angstrom": [10.5, 10.5, 30.0], "elements": "O O Si O O O O O O O Si O O O Si Si O O Si Si O O Si Si O O Si O Si Si O Si Si Si Si Si O Si Si O Si O Si O O O O O Si O O O O O O Si O O O O O O O Si O O Si O O O O O Hf O O Hf O O O O O Hf Hf Hf O Hf O O O O Hf O O O Hf O O Hf Hf O O O O O O O Hf O O O Hf Hf Hf O O O O O O O O Hf O O O Hf Hf Hf O Hf O Hf O O Hf O O O O Hf Hf Hf O O O O O La O Th O O O O O O La O O Th Th La O Th O La", "tags": "0101110100101101000010010111110001110000000001010000111101111101111110002112122122111122222122111122112112122111211221212211211212222112112212211111111111111111111111", "positions_angstrom": [[8.918, 8.432, 8.524], [5.713, 5.263, 16.073], [9.775, 1.052, 7.29], [7.467, 2.121, 10.738], [9.263, 7.9, 11.106], [4.349, 8.445, 12.046], [4.837, 8.443, 8.122], [4.769, 8.041, 16.376], [6.283, 1.078, 8.738], [0.777, 1.049, 6.703], [3.64, 7.313, 13.059], [5.702, 6.305, 5.693], [0.37, 9.661, 10.005], [5.099, 6.72, 10.125], [7.134, 6.383, 6.566], [7.913, 9.78, 14.8], [3.78, 4.45, 5.438], [2.109, 9.531, 5.578], [1.842, 8.138, 6.419], [5.511, 2.351, 8.092], [3.281, 0.894, 14.86], [2.535, 3.349, 7.392], [4.111, 5.93, 6.089], [8.22, 3.599, 10.63], [6.579, 3.515, 7.869], [5.971, 9.385, 18.959], [0.698, 0.784, 9.904], [2.976, 6.087, 12.182], [3.287, 1.646, 16.329], [9.315, 9.074, 9.954], [4.159, 5.885, 7.713], [8.142, 3.76, 7.591], [2.794, 3.078, 8.961], [0.388, 2.73, 12.22], [1.978, 5.2, 11.231], [0.147, 7.375, 11.934], [8.94, 2.442, 6.991], [2.239, 0.499, 6.276], [9.228, 8.556, 6.933], [8.087, 7.658, 6.164], [5.133, 6.892, 8.556], [8.111, 5.044, 6.566], [3.501, 2.99, 6.128], [4.367, 2.756, 9.161], [4.866, 2.257, 6.618], [1.492, 3.902, 12.115], [2.849, 6.98, 5.77], [7.309, 4.686, 11.317], [3.508, 9.333, 8.451], [3.264, 0.193, 7.557], [6.653, 6.576, 8.108], [2.259, 8.384, 7.988], [8.034, 10.062, 10.298], [0.848, 6.32, 10.864], [0.579, 1.296, 11.427], [5.605, 3.669, 15.803], [0.204, 7.961, 6.476], [2.461, 4.407, 9.865], [5.649, 0.132, 11.182], [2.772, 8.091, 14.194], [4.171, 3.042, 16.234], [0.278, 2.137, 13.703], [8.663, 4.085, 9.102], [6.888, 0.711, 10.209], [3.388, 9.792, 9.965], [4.99, 6.656, 13.659], [4.134, 9.892, 11.368], [1.902, 1.751, 9.373], [9.508, 3.372, 11.634], [9.102, 10.183, 6.681], [2.8, 1.732, 5.345], [9.939, 0.973, 8.91], [9.434, 6.764, 24.264], [7.952, -0.542, 16.437], [3.868, 1.538, 20.452], [5.933, 1.516, 24.267], [9.038, 3.336, 18.495], [0.686, 2.809, 24.639], [2.433, 0.041, 22.877], [4.007, 4.06, 21.04], [9.432, 8.015, 22.681], [2.433, 1.515, 24.265], [4.445, 0.084, 19.143], [-0.566, 7.092, 20.533], [9.337, 5.418, 19.751], [6.139, 7.125, 15.335], [7.684, 0.37, 24.691], [2.433, 5.292, 22.879], [5.934, 5.291, 22.879], [7.682, 8.059, 24.639], [7.684, 4.178, 23.166], [7.874, 9.202, 21.037], [9.434, 5.293, 22.875], [0.682, 0.368, 24.689], [9.642, -0.198, 20.208], [0.673, 3.981, 21.136], [8.419, 1.38, 20.181], [9.396, 3.184, 20.508], [2.434, 6.765, 24.266], [4.183, 0.369, 24.69], [1.791, 1.977, 16.696], [4.154, 6.916, 20.166], [9.433, 0.042, 22.878], [5.933, 3.049, 14.318], [7.774, 0.724, 14.073], [4.184, 5.619, 24.691], [3.676, 5.2, 19.19], [5.932, 8.014, 22.682], [9.432, 2.766, 22.684], [5.514, 4.384, 18.948], [6.09, 8.2, 20.489], [5.667, 2.957, 20.484], [5.935, 6.764, 24.266], [2.299, 3.696, 18.985], [-0.211, 6.478, 13.209], [4.179, 2.809, 24.639], [7.68, 2.811, 24.641], [7.62, 6.395, 13.975], [5.934, 0.042, 22.879], [0.227, 7.254, 16.458], [7.686, 5.618, 24.691], [4.183, 9.428, 23.166], [9.391, 2.077, 16.208], [0.678, 9.178, 21.054], [2.433, 2.765, 22.681], [2.143, 2.586, 20.619], [9.369, 6.617, 14.971], [0.682, 9.429, 23.164], [1.309, 6.674, 20.225], [4.183, 4.179, 23.166], [4.182, 8.059, 24.639], [7.682, 9.43, 23.166], [5.933, 2.764, 22.683], [2.801, 9.163, 18.784], [9.756, 8.98, 16.991], [0.681, 8.059, 24.637], [6.898, 3.163, 16.666], [7.505, 3.837, 20.992], [2.433, 8.013, 22.682], [9.433, 1.515, 24.267], [2.573, 8.183, 20.523], [0.682, 4.179, 23.166], [0.682, 5.618, 24.691], [9.516, 4.792, 15.684], [7.011, 6.715, 19.677], [0.485, 1.486, 20.375], [5.969, 1.598, 19.097], [0.556, 3.698, 17.161], [9.629, 8.261, 18.997], [7.918, 1.413, 17.79], [0.902, 8.725, 12.398], [2.871, 5.987, 17.569], [7.912, 7.095, 16.542], [9.292, 8.909, 14.654], [9.786, 0.094, 18.251], [4.263, 9.364, 21.038], [5.345, 0.85, 13.784], [6.541, 9.032, 14.347], [4.084, 0.615, 17.264], [2.646, 7.986, 16.688], [7.599, 5.323, 18.18], [8.526, 3.028, 14.465], [3.346, 0.304, 12.406], [1.359, -0.195, 13.916], [1.001, 9.686, 16.025], [6.693, 6.745, 11.814]]}, "run_times": ["melt and quench of 2 cells with the learned potential PET-MAD, 64 runs (166 atoms): 2,621 to 6,286 s each on 4 vCPUs (AMD EPYC, Intel Xeon).", "r²SCAN relaxation, 128 runs (166 atoms): 142 to 2,035 s each on 16 vCPUs (AMD EPYC, Intel Xeon).", "HSE06 single point, 4 runs (166 atoms): 445 to 639 s each on 16 vCPUs (AMD EPYC)."]}